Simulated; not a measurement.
{"formula": "Tl2MnSnF6", "space_group": "R-3", "property": "refractive index and optical absorption", "method": {"name": "r²SCAN+U by independent particles, moved to HSE06's gap, without excitons, local fields, phonons or spin–orbit coupling", "program": "dft", "known_error": "We have no test on magnets, and in our tests on 54 other crystals with direct gaps over 1.2 eV, it missed the refractive index measured below the gap by 3% on average."}, "notes": ["In a magnet one shift for all transitions is crude, and those within an ion's own shell, which colour many such crystals, are missing. If p, d or f levels of Tl form a band edge, spin–orbit coupling mixes them, which can brighten a weak or forbidden transition, though not one that parity forbids.", "Spin–orbit coupling, which is left out, narrows the band gap by an estimated 0.18 eV, and may move the onsets by as much.", "The onsets share the error of HSE06's gap. In our tests on 44 magnetic insulators of 3d metals, HSE06 missed the measured gap, mostly an edge of absorption, by 0.7 eV on average, and was usually too wide.", "The remaining notes are on the crystal's structure and ground state.", "In our tests on five chlorides and bromides, the gap in r²SCAN with a U was up to 1.5 eV too narrow. We have tested no fluoride, whose gap may be several eV too narrow.", "With spin–orbit coupling a gap in r²SCAN+U is usually too narrow, so it needn't be nearer the real one than the gap without.", "r²SCAN+U can choose the wrong magnetic order, or give one to a crystal that really has none."], "caution": "Some of these results are doubtful; see the notes after them.", "values": {"refractive_index_at_long_wavelengths": 1.88, "electronic_permittivity": 3.55, "refractive_index_at_589_nm": 1.95, "refractive_index_at_589_nm_by_polarisation": {"across c": 1.93, "along c": 1.98}, "birefringence_at_long_wavelengths": 0.029, "birefringence_at_589_nm": 0.045, "abbe_number": 18, "onset_of_direct_absorption_at_1_per_μm_eV": 3.35, "onset_above_band_gap_eV": 0.18, "onset_of_direct_absorption_at_10_per_μm_eV": 4.22, "direct_absorption_at_589_nm_per_μm": 0, "efficiency_of_an_ideal_solar_cell_0.5_μm_thick_by_direct_absorption_percent": 1.8}, "structure": {"cell": {"a": 6.375, "c": 14.838}, "sites": [["Tl", "6c", 0, 0, 0.2428], ["Mn", "3a", 0, 0, 0], ["Sn", "3b", 0, 0, 0.5], ["F", "18f", 0.0313, 0.4606, 0.7515]], "relaxed_in": "r²SCAN+U (U = 1.7 eV on Mn)", "starting_structure": "a calculated one from the Alexandria database"}, "ground_state": {"method": "r²SCAN+U", "program": "dft", "energy_above_hull_meV_per_atom": 80, "magnetic_order": "antiferromagnetic"}, "notes_on_the_results": {"notes": ["Every transition is moved up by 0.80 eV, which makes the least direct gap 3.35 eV, as in HSE06. The band gap in HSE06 is 3.18 eV, and without phonons nothing is absorbed between the two.", "The transition across r²SCAN+U's least direct gap is weak: its Kane energy 2|p|²/m is 0.13 eV, as a mean over polarisations (0.08 across c and 0.24 along c). The first transition at that point whose mean Kane energy is 1 eV or more lies 2.44 eV higher.", "The polarisations' onsets lie close together: their spread, from where one reaches 1 per μm to where all do, is 0.03 eV.", "Up to 10 eV, the mean ε₂, smoothed by 0.1 eV, has peaks of 2.3 at 5.3 eV, 3.7 at 6.0 eV, 3.4 at 6.9 eV and 4.0 at 8.9 eV.", "Sunlight (AM1.5G) offers 1.1 mA/cm² above the band gap of 3.18 eV, of which a film 500 nm thick on a mirror, with no reflection at its front, absorbs 0.7 by direct transitions. With only the radiative loss of a perfect absorber with that gap, a film's efficiency would be 1.8%.", "The order of its spins splits polarisations that the given structure makes alike, so the spread of the onsets is unsure, and the birefringence may owe something to that order."]}, "run_times": {"this_property": ["HSE06 single point with band energies (20 atoms, 24 k-points, bands at 7 k-points, spin-polarised): 2.1 min on 16 vCPUs (Intel Xeon).", "r²SCAN+U single point with independent-particle optics (20 atoms, 108 k-points, 177 bands, k·p interpolation between the k-points, spin-polarised): 2.0 min on 16 vCPUs (Intel Xeon).", "r²SCAN+U single point with independent-particle optics (20 atoms, 108 k-points, 1 k-point for the optics, 45 empty bands, spin-polarised): 95 s on 16 vCPUs (Intel Xeon).", "Together these used 92 vCPU-minutes."]}}